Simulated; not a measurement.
{"formula": "Zr3Pd4Bi2Sb2", "space_group": "I-42m", "property": "surface energy and band edges", "of": {"face": "(0 0 1)", "terminations": ["ZrBi2, with 2 Pd at 1.70 Å beneath it as cut", "2 Pd, with Sb at 1.36 Å beneath it as cut"]}, "method": {"name": "r²SCAN on a slab", "program": "dft"}, "notes": ["The cut breaks 9.8 Pd–Bi (2.83 Å), 4.9 Zr–Bi (3.18 Å), 4.9 Zr–Pd (2.74 Å) and 2.5 Zr–Sb (3.32 Å) bonds per nm², for the two new faces together.", "The slab's two sides differ, so its energy and stress are their means, and any pair of numbers is in the order of the terminations.", "The slab is bare and stoichiometric. A learned potential (PET-OMat) chose its cut.", "The values leave out spin–orbit coupling.", "The remaining notes are on the crystal's structure and ground state.", "Without spin–orbit coupling, the gap in r²SCAN of a compound of Pb, Bi or Po can be far wider than the real one, as it is in PbTe and Bi₂Te₃."], "caution": "Some of these results are doubtful; see the notes after them.", "structure": {"cell": {"a": 6.389, "c": 12.739}, "sites": [["Zr", "2a", 0, 0, 0], ["Zr", "4d", 0, 0.5, 0.25], ["Pd", "8i", 0.2383, 0.2383, 0.1331], ["Bi", "4c", 0, 0.5, 0], ["Sb", "4e", 0, 0, 0.2604]], "relaxed_in": "r²SCAN", "starting_structure": "a calculated one from the Open Quantum Materials Database", "slab": {"atoms": 33, "thickness_A": 19.1, "surface_cell": {"a": 6.39, "b": 6.39, "gamma": 90.0}}}, "values": {"mean_surface_energy_J_per_m2": null, "ionisation_energy_eV": null, "electron_affinity_eV": null}, "ground_state": {"method": "r²SCAN", "program": "dft", "energy_above_hull_meV_per_atom": 0, "magnetic_order": "none"}, "notes_on_the_results": {"notes": ["As cut, the slab has an electric field inside, from a polar cut or from charge that passes between its sides, and it wasn't relaxed. Another termination of this face needn't have one. Such a field tilts a slab's levels, and makes its energy depend on its thickness. So its figures are unreliable, and none is given as a value."], "on_the_method": {"known_error": "None applies, since it gives no value."}}, "run_times": {"this_property": ["The learned potential PET-OMat, first guess at the structure, which DFT may not use (11 atoms): 5 s on 4 vCPUs (AMD EPYC).", "The learned potential PET-OMat, screening and relaxations of candidate slabs, 3 runs (at most 128 atoms): from 70 s (1 face) to 4.9 min (12 faces) on 16 vCPUs (AMD EPYC), summing to 7.6 min.", "r²SCAN relaxation in a fixed cell, 11 runs (cell with vacuum): from 27 s (22 atoms, 30 k-points, 2 steps) to 3.7 min (66 atoms, 18 k-points, 4 steps) on 16 vCPUs, summing to 14 min.", "r²SCAN single point, 22 runs: from 14 s (11 atoms, 165 k-points) to 3.9 min (66 atoms, 45 k-points, cell with vacuum) on 16 vCPUs, summing to 24 min.", "r²SCAN single point, 3 runs: from 40 s (11 atoms, 150 k-points) to 61 s (44 atoms, 6 k-points, cell with vacuum) on 4 vCPUs (Intel Xeon), summing to 2.5 min.", "r²SCAN single point with band energies, 2 runs (66 atoms, bands at 14 k-points, cell with vacuum): 97 s (15 k-points) and 3.8 min (36 k-points) on 16 vCPUs (AMD EPYC).", "r²SCAN single point with band energies (11 atoms, 75 k-points, bands at 1 k-point): 12 s on 4 vCPUs (Intel Xeon).", "HSE06 single point with band energies (11 atoms, 75 k-points, bands at 6 k-points): 46 s on 16 vCPUs (AMD EPYC).", "HSE06 single point, 4 runs (cell with vacuum): from 93 s (22 atoms, 12 k-points) to 7.6 min (44 atoms, 8 k-points) on 16 vCPUs (AMD EPYC), summing to 18 min.", "Together these used 19 vCPU-hours.", "These runs were for 6 cuts of its faces together."]}}